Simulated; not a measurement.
{"formula": "La4IrGe", "space_group": "P2_1/m", "property": "magnetic ground state among collinear orders", "method": {"name": "r²SCAN", "program": "dft", "known_error": "On metals with no moment on V to Ni or in an f shell in our tests, it told rightly whether a magnet has a net moment or is an antiferromagnet in 4 of 7, gave moments to 7 of 18 that have no magnetic order, and made weak magnets' moments several times too large. Its competing phases and elements may have used any of our builds. Put on one zero, their energies agreed within 0.13 meV per atom in nine of ten, but about one magnetic run in fifty ended in another state."}, "notes": ["The moments are spins alone, and a site's is that within a sphere whose radius is about 0.4 of its atom's shortest bond.", "A label such as La1 counts that element's sites, in the structure's order.", "The values with spin–orbit coupling rest on a further run, with no atom moved and the spins started along c. All the others leave it out.", "The polarisation is averaged over about 0.1 eV."], "caution": "Some of these results are doubtful; see the notes after them.", "values": {"magnetic_order": "ferromagnetic", "kind_of_order_is_decided_in_this_method": false, "net_moment_μB_per_formula_unit": 0.75, "magnetisation_T": 0.047, "site_moments_μB": {"La1": 0.06, "La2": 0.07, "La3": 0.03}, "spin_polarisation_at_fermi_level_percent": 8, "with_spin_orbit": {"net_spin_moment_μB_per_formula_unit": 0.68}, "without_it_on_the_same_k_points": {"net_spin_moment_μB_per_formula_unit": 0.69}, "list_of_orders": [{"order": "parallel spins", "energy_meV_per_magnetic_atom": 0}, {"order": "no moments", "energy_meV_per_magnetic_atom": 10.7}]}, "structure": {"cell": {"a": 6.516, "b": 7.04, "c": 8.068, "beta": 91.32}, "sites": [["La", "2e", 0.0951, 0.25, 0.0984], ["La", "2e", 0.8649, 0.25, 0.6001], ["La", "4f", 0.413, 0.5001, 0.7738], ["Ir", "2e", 0.7072, 0.25, 0.9318], ["Ge", "2e", 0.3098, 0.25, 0.4539]], "relaxed_in": "r²SCAN", "starting_structure": "a calculated one from the Alexandria database"}, "ground_state": {"method": "r²SCAN", "program": "dft", "energy_above_hull_meV_per_atom": 83}, "notes_on_the_results": {"notes": ["By their coarse meshes of k-points, the list's energies can be several meV off.", "The magnetic order is undecided, since a rougher run with opposed spins, which are slight within the atomic spheres, ended near or below parallel spins and wasn't followed up. The values are for the lowest of the other states. DFT often gives a metal weak moments that the real one lacks, so this one's may not be real.", "No state is clearly lower than this one, of those found from 11 collinear starts. The list's distances and energies, per magnetic atom, are from rougher runs with fewer k-points, on the structure relaxed from parallel spins. With the two compared states relaxed and with the full k-points, the best other state lies 9.3 meV per magnetic atom higher. Most of the moment lies outside the spheres of the atoms that count as magnetic, so these energies aren't couplings between those atoms' spins. One rougher run, whose opposed spins are slight within the atomic spheres, ended 0.3 meV per magnetic atom below parallel spins, and isn't counted among the other states. So parallel spins may lead by less or not at all. The atoms that count as magnetic here are half of the La."]}}